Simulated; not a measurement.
{"formula": "Li6Ge2O7", "space_group": "P2_1/c", "property": "band gap", "method": {"name": "HSE06, without phonons or spin–orbit coupling, but for the values that name the coupling", "program": "dft", "known_error": "In our tests on crystals other than halides to which it gave 4 to 6 eV, HSE06 missed 14 measured band gaps by 0.4 eV on average, nearly always too narrow, and 28 edges of absorption by as much, either way."}, "structure": {"cell": {"a": 8.054, "b": 5.271, "c": 15.931, "beta": 117.36}, "sites": [["Li", "4e", 0.0079, 0.1936, 0.4568], ["Li", "4e", 0.1267, 0.6677, 0.257], ["Li", "4e", 0.1764, 0.0138, 0.3788], ["Li", "4e", 0.2604, 0.6471, 0.4844], ["Li", "4e", 0.3451, 0.1292, 0.8842], ["Li", "4e", 0.3987, 0.7121, 0.195], ["Ge", "4e", 0.1568, 0.1712, 0.1696], ["Ge", "4e", 0.44, 0.1488, 0.5871], ["O", "4e", 0.0198, 0.6773, 0.9288], ["O", "4e", 0.1291, 0.2285, 0.7675], ["O", "4e", 0.1609, 0.6564, 0.6605], ["O", "4e", 0.2671, 0.2219, 0.9825], ["O", "4e", 0.3362, 0.7311, 0.3802], ["O", "4e", 0.3826, 0.2115, 0.6845], ["O", "4e", 0.4431, 0.6802, 0.0894]], "relaxed_in": "r²SCAN", "starting_structure": "a calculated one from the Materials Project"}, "values": {"band_gap_eV": 5.91, "gap_type": "direct", "valence_top_at": "Γ", "conduction_bottom_at": "Γ", "least_direct_gap_eV": 5.91, "band_gap_with_spin_orbit_eV": 5.91}, "ground_state": {"method": "r²SCAN", "program": "dft", "energy_above_hull_meV_per_atom": 6, "band_gap_eV": 4.74, "magnetic_order": "none"}, "notes_on_the_results": {"notes": ["Spin–orbit coupling doesn't change the gap in r²SCAN on this structure, and so is taken not to change HSE06's."]}, "run_times": {"this_property": ["HSE06 single point with band energies (60 atoms, 12 k-points, bands at 6 k-points): 54 s on 16 vCPUs (AMD EPYC).", "r²SCAN+SOC single point with band energies (60 atoms, 18 k-points, with a search for the band edges over many further k-points): 43 s on 16 vCPUs (AMD EPYC).", "Together these used 26 vCPU-minutes.", "Of these, the runs added for a study of the band edges with spin–orbit coupling (methods run: r²SCAN+SOC) used 11 vCPU-minutes.", "A calculation may also rest on runs that weren't added for it."]}}